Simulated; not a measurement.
{"formula": "Nb12Al3Sb", "space_group": "Pmmm", "property": "electric field gradients and quadrupole couplings", "method": {"name": "r²SCAN", "program": "dft", "known_error": "In our tests on 74 crystals, 83 quadrupole couplings of various elements lay typically 10% from the measured ones, and within 25% four times in five, though small ones can be far off."}, "notes": ["The gradients are for atoms at rest. Vzz is the tensor's principal value of largest size. A coupling is the size of eQVzz/h, for the isotope's tabulated quadrupole moment Q (Stone, IAEA, INDC(NDS)-0833, 2021). A site's number counts its element's sites in the structure's order.", "Spin–orbit coupling is left out, which can move the gradients at and beside Sb. In our tests it moved some heavy elements' by next to nothing, and Bi's in Bi₂Se₃ by over half."], "caution": "Some of these results are doubtful; see the notes after them.", "values": {"sites": {"Nb1": {"Vzz_1e21_V_per_m2": 10.3, "asymmetry": 0.12, "isotope": "93Nb", "quadrupole_coupling_size_MHz": 79.6, "highest_NQR_line_MHz": 13.2}, "Nb2": {"Vzz_1e21_V_per_m2": 11.0, "asymmetry": 0.65, "isotope": "93Nb", "quadrupole_coupling_size_MHz": 85.2, "highest_NQR_line_MHz": 13.7}, "Nb3": {"Vzz_1e21_V_per_m2": 19.2, "asymmetry": 0.04, "isotope": "93Nb", "quadrupole_coupling_size_MHz": 149, "highest_NQR_line_MHz": 24.8}, "Nb4": {"Vzz_1e21_V_per_m2": 7.18, "asymmetry": 0.93, "isotope": "93Nb", "quadrupole_coupling_size_MHz": 55.6, "highest_NQR_line_MHz": 8.58}, "Nb5": {"Vzz_1e21_V_per_m2": 11.1, "asymmetry": 0.23, "isotope": "93Nb", "quadrupole_coupling_size_MHz": 86.2, "highest_NQR_line_MHz": 14.3}, "Al1": {"Vzz_1e21_V_per_m2": -0.19, "asymmetry": 0.22, "isotope": "27Al", "quadrupole_coupling_size_MHz": 0.663, "highest_NQR_line_MHz": 0.197}, "Al2": {"Vzz_1e21_V_per_m2": -0.06, "asymmetry": 0.73, "isotope": "27Al", "quadrupole_coupling_size_MHz": 0.225, "highest_NQR_line_MHz": 0.062}, "Sb": {"Vzz_1e21_V_per_m2": 2.19, "asymmetry": 0.07, "Vzz_axis": "along c", "isotope": "121Sb", "quadrupole_coupling_size_MHz": 28.7, "highest_NQR_line_MHz": 8.61}}}, "structure": {"cell": {"a": 5.225, "b": 5.22, "c": 10.382}, "sites": [["Nb", "2i", 0.2602, 0, 0], ["Nb", "2j", 0.2407, 0, 0.5], ["Nb", "2r", 0, 0.5, 0.1213], ["Nb", "2r", 0, 0.5, 0.3696], ["Nb", "4v", 0.5, 0.2428, 0.2435], ["Al", "1f", 0.5, 0.5, 0], ["Al", "2q", 0, 0, 0.2511], ["Sb", "1h", 0.5, 0.5, 0.5]], "relaxed_in": "r²SCAN", "starting_structure": "a calculated one from the Alexandria database"}, "ground_state": {"method": "r²SCAN", "program": "dft", "energy_above_hull_meV_per_atom": 32, "magnetic_order": "none"}, "notes_on_the_results": {"notes": ["By Löwdin's projections, Sb's p orbital along the axis of Vzz holds 1.16 electrons, and the two across it 1.17 each on average. These counts move charge from anions to cations, so they compare only between sites with like neighbours, and to about 0.03 electron. In our tests an imbalance of under 0.2 electron followed the gradient poorly.", "At Nb1, Nb2, Nb3, Nb4, Nb5, Al1 and Al2, a coarser mesh of k-points may change the gradient by up to a quarter, or by 0.04 × 10²¹ V/m² where it is small.", "Where the asymmetry is near 1, Vzz's sign and axis say little."]}, "run_times": {"this_property": ["r²SCAN single point with electric field gradients, 2 runs (16 atoms): 12 s (294 k-points) and 15 s (648 k-points) on 16 vCPUs (AMD EPYC).", "r²SCAN single point (16 atoms, 294 k-points): 20 s on 16 vCPUs (Intel Xeon).", "Together these used 13 vCPU-minutes."]}}